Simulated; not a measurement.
{"formula": "Zr3Au", "space_group": "Pm-3n", "property": "electron–phonon coupling and superconductivity", "method": {"name": "Harmonic phonons and their coupling to the electrons by linear response in r²SCAN, without spin–orbit coupling, and then the isotropic Eliashberg equations, with an assumed μ* of 0.13, the conventional value (arXiv:cond-mat/9604124), which we take at the phonons' root mean square energy", "program": "dft", "known_error": "In our tests on 39 superconductors it gave 0.3 to 5.5 times the measured transition temperature, and typically 1.3 times, on 20 its λ was typically 1.5 times the value inferred from experiment, and a few metals that hardly superconduct, or don't, got transitions of up to 12 K."}, "notes": ["The mesh of phonons stands for a supercell 11 Å wide. The electrons' smearing of 0.4 eV, with which the phonons were calculated, can hide a weak charge-density wave. For the sums over the Fermi surface, the phonons and their coupling were interpolated onto a much denser mesh.", "Spin–orbit coupling is left out, which may matter with Au.", "Our own script gets the gap at 0 K, which is Δ and not 2Δ, from the isotropic transition by Mitrović's fit, the coherence length from that gap, and the penetration depth from λ and the plasma energy, as means over directions for a crystal without defects."], "values": {"electron_phonon_coupling_lambda": 0.65, "lambda_by_the_element_that_moves": {"Zr": 0.52, "Au": 0.13}, "three_lowest_branches_share_of_lambda_percent": 13, "most_strongly_coupled_share_of_the_zone_that_gives_half_of_lambda_percent": 44, "superconducting_temperature_K": 3.3, "superconducting_temperature_at_other_mu_star_K": {"0.10": 4.6, "0.16": 2.2}, "superconducting_temperature_anisotropic_K": 3.3, "superconducting_temperature_by_mcmillans_formula_K": 3.6, "superconducting_temperature_by_allen_and_dynes_formula_K": 3.7, "superconducting_gap_meV": 0.51, "gap_spread_percent": 36, "london_penetration_depth_nm": 68, "coherence_length_nm": 84, "sommerfeld_coefficient_with_phonon_enhancement_mJ_per_K2_per_mol_of_formula_units": 15, "states_of_both_spins_at_fermi_level_per_eV_per_atom": 0.96, "plasma_energy_eV": 3.7, "root_mean_square_fermi_speed_1e6_m_per_s": 0.34, "coupling_weighted_logarithmic_mean_phonon_energy_meV": 14, "coupling_weighted_root_mean_square_phonon_energy_meV": 16, "lambda_times_mean_square_phonon_energy_meV2": 170, "phonon_energy_below_which_half_of_lambda_lies_meV": 15, "highest_phonon_energy_meV": 29}, "measured": ["The measured superconducting critical temperature is 0.92 K (quoted by Alekseevskiĭ, Soviet Physics Uspekhi, 1968).", "Measured: superconducting temperature 0.9 K (A15, highest reported, composition may deviate from 3:1)."], "structure": {"cell": {"a": 5.508}, "sites": [["Zr", "6c", 0.25, 0, 0.5], ["Au", "2a", 0, 0, 0]], "relaxed_in": "r²SCAN", "starting_structure": "a measured one from the Crystallography Open Database"}, "ground_state": {"method": "r²SCAN", "program": "dft", "energy_above_hull_meV_per_atom": 0, "magnetic_order": "none"}, "notes_on_the_results": {"notes": ["The anisotropic transition temperature is from equations that let the gap vary over the Fermi surface, and follow the density of states away from the Fermi level. At a quarter of that temperature, the middle 90% of the states at the Fermi level have gaps of 0.43 to 0.62 meV, a spread of 36% of their mean.", "With an eighth of the points on the mesh for the Fermi surface, λ comes out 3% lower, and the transition 0.3 K lower. The density of states on the mesh for the Fermi surface is 3% above the converged one, so λ is probably about as much too high. The figure that is given for the states at the Fermi level is the converged one, and not the mesh's. The phonons' own mesh wasn't refined."]}, "run_times": {"this_property": ["r²SCAN single point, 2 runs (8 atoms): 6 s (54 k-points) and 11 s (9×9×9 k-mesh) on 4 vCPUs (AMD EPYC).", "r²SCAN relaxation (8 atoms, 256 k-points, 2 steps): 8 s on 4 vCPUs (AMD EPYC).", "r²SCAN DFPT electron–phonon coupling with its ground state, Boltzmann resistivity and Eliashberg equations (8 atoms, 6×6×6 k-mesh, 2×2×2 q-mesh, 16×16×16 fine k- and q-mesh): 23 min on 16 vCPUs (AMD EPYC).", "Together these used 6.1 vCPU-hours."]}}